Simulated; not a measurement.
{"material": "amorphous Ca₀.₈B₀.₂O₁.₁ on GaN", "family": "amorphous insulators on GaN and silicon carbide", "design": {"channel": "GaN", "host": "Ca", "guest": "B", "share": 0.2, "nitrogen": 0}, "what": "band alignment of amorphous Ca₀.₈B₀.₂O₁.₁ on GaN(0001)", "method": "The line-up is the mean of 10 stacks in r²SCAN, and the insulator's edges are the median of 6 vibrating cells in dielectric-dependent PBE0. All were quenched with the learned potential PET-MAD. The channel's edges are HSE06's, with spin–orbit coupling. The code is our DFT code, but for the channel's lattice and spin–orbit shift and the permittivity, which are VASP's. The interfaces are abrupt, with no interlayer. A stack has a gap if r²SCAN gives it over 0.3 eV at its one k-point. The others are averaged in, and the barriers are unsound if they are the majority. The optical permittivity is from r²SCAN in VASP.", "check_against_measurements": {"summary": "Barriers for holes were compared with 18 photoemission values from three groups, mostly of simple oxides on GaN. A change of insulator within one group's values was 0.63 eV off, against 1.03 eV for predicting no change, but among the metal oxides alone it was hardly better than predicting no change. Barriers for electrons failed the same check (1.6 eV off, no better than no change), and oxynitrides, the interface's own dipole and the other properties are unchecked.", "properties": {"barrier for holes": {"bar": "missed, with an error in a change of 0.63 eV, where 0.5 was allowed and predicting no change gives 1.03", "least_change_taken_as_resolved": "0.65 eV"}}, "failed": {"barrier for electrons": "an error in a change of 1.63 eV, against a bar of 0.50 and 1.60 for predicting no change"}}, "known_limit": "Against 12 measured cases on GaN and SiC, ten of this method's conduction edges were within about 0.8 eV, as often high as low. MgO's was about 3 eV too low, and that of an oxide of Al and Ti 1.5 eV too high. So a change in the barrier for electrons between insulators was no better than predicting none.", "caveats": ["By our own rule, a cell is partly crystallised if its cations' strongest Bragg peak is over half a perfect crystal's. Glassy ones have 0.15 to 0.4 of it, and some lie between.", "The hybrid's gaps of these glasses can miss those of real films by about 2 eV either way. Silica's is 9.9 eV against a measured 8.9 (Afanas'ev and Stesmans, 2000), and MgO's barriers on GaN are 2.3 eV for holes and 0.1 for electrons, against a measured 1.2 and 2.8 (Supardan and colleagues, 2019)."], "percent_of_stacks_with_a_gap": 100.0, "channel_gap_ev": 3.154, "values": {"electron_barrier_ev": 1.483, "hole_barrier_ev": 0.832, "insulator_gap_ev": 5.469, "density_g_cm3": 2.737, "optical_permittivity": 2.971}, "standard_errors_of_sampling": {"electron_barrier_ev": 0.196, "hole_barrier_ev": 0.172, "insulator_gap_ev": 0.098, "density_g_cm3": 0.037, "optical_permittivity": 0.03}, "partly_crystallised_but_counted_with_the_rest": {"stacks": "0 of 10", "cells_of_the_glass": "0 of 6"}, "definitions": "The barrier for holes is the channel's valence edge less the insulator's, and that for electrons is the insulator's conduction edge less the channel's. By our own rule, the glass's valence edge passes over one filled level for every 20 anions, which in oxides usually puts it 0.2 to 0.7 eV under the highest, and with nitrogen can put it further. Its conduction edge passes over up to as many empty levels that are spread over fewer than ten atoms.", "run_times": ["r²SCAN and HSE06 on the channel's crystal in our DFT code (4 atoms): 11 s on 16 vCPUs (Intel Xeon).", "melt, quench and vibrations of the glass with PET-MAD, 6 runs (126 atoms): 1,220 to 2,320 s each on 4 vCPUs (AMD EPYC, Intel Xeon).", "r²SCAN relaxation of the glass in our DFT code, 6 runs (126 atoms): 156 to 1,029 s each on 16 vCPUs (AMD EPYC, Intel Xeon).", "levels of the glass in our DFT code, once with HSE06 and twice with dielectric-dependent PBE0, 6 runs (126 atoms): 625 to 845 s each on 16 vCPUs (Intel Xeon).", "melt and quench of the insulator on the channel with PET-MAD, 10 runs (303 atoms): 606 to 1,333 s each on 16 vCPUs (AMD EPYC, Intel Xeon).", "r²SCAN relaxation of the stack in our DFT code, 10 runs (393 atoms): 496 to 2,220 s each on 16 vCPUs (Intel Xeon)."]}